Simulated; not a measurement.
{"formula": "C9H16N2O6", "space_group": "Cc", "property": "electric field gradients and quadrupole couplings", "method": {"name": "r²SCAN+rVV10", "program": "dft", "known_error": "In our tests on 74 crystals, 83 quadrupole couplings of various elements lay typically 10% from the measured ones, and within 25% four times in five, though small ones can be far off."}, "notes": ["The gradients are for atoms at rest. Vzz is the tensor's principal value of largest size. A coupling is the size of eQVzz/h, for the isotope's tabulated quadrupole moment Q (Stone, IAEA, INDC(NDS)-0833, 2021). A site's number counts its element's sites in the structure's order.", "Our tests had no ²H, and no ¹⁴N in a molecule. Where water or a CH₃, NH₃ or NH₄ group turns, a measured coupling is an average, and can be far smaller.", "The remaining notes are on the crystal's structure and ground state.", "The gap in r²SCAN+rVV10 is typically 20 to 30% too narrow, by our tests."], "caution": "Some of these results are doubtful; see the notes after them.", "values": {"sites": {"C1": {"Vzz_1e21_V_per_m2": 4.08, "asymmetry": 0.75}, "C2": {"Vzz_1e21_V_per_m2": -0.89, "asymmetry": 0.96}, "C3": {"Vzz_1e21_V_per_m2": 4.13, "asymmetry": 0.4}, "C4": {"Vzz_1e21_V_per_m2": -0.98, "asymmetry": 0.42}, "C5": {"Vzz_1e21_V_per_m2": -0.55, "asymmetry": 0.31}, "C6": {"Vzz_1e21_V_per_m2": -0.58, "asymmetry": 0.54}, "C7": {"Vzz_1e21_V_per_m2": -0.88, "asymmetry": 0.78}, "C8": {"Vzz_1e21_V_per_m2": 0.6, "asymmetry": 0.56}, "C9": {"Vzz_1e21_V_per_m2": 4.12, "asymmetry": 0.72}, "H1": {"Vzz_1e21_V_per_m2": 2.69, "asymmetry": 0.03, "isotope": "2H", "quadrupole_coupling_size_MHz": 0.186, "highest_NQR_line_MHz": 0.141}, "H2": {"Vzz_1e21_V_per_m2": 2.76, "asymmetry": 0.01, "isotope": "2H", "quadrupole_coupling_size_MHz": 0.19, "highest_NQR_line_MHz": 0.143}, "H3": {"Vzz_1e21_V_per_m2": 3.06, "asymmetry": 0.2, "isotope": "2H", "quadrupole_coupling_size_MHz": 0.212, "highest_NQR_line_MHz": 0.169}, "H4": {"Vzz_1e21_V_per_m2": 2.68, "asymmetry": 0.01, "isotope": "2H", "quadrupole_coupling_size_MHz": 0.185, "highest_NQR_line_MHz": 0.14}, "H5": {"Vzz_1e21_V_per_m2": 1.2, "asymmetry": 0.15, "isotope": "2H", "quadrupole_coupling_size_MHz": 0.083, "highest_NQR_line_MHz": 0.066}, "H6": {"Vzz_1e21_V_per_m2": 2.34, "asymmetry": 0.06, "isotope": "2H", "quadrupole_coupling_size_MHz": 0.162, "highest_NQR_line_MHz": 0.124}, "H7": {"Vzz_1e21_V_per_m2": 1.75, "asymmetry": 0.18, "isotope": "2H", "quadrupole_coupling_size_MHz": 0.121, "highest_NQR_line_MHz": 0.096}, "H8": {"Vzz_1e21_V_per_m2": 2.6, "asymmetry": 0.04, "isotope": "2H", "quadrupole_coupling_size_MHz": 0.18, "highest_NQR_line_MHz": 0.137}, "H9": {"Vzz_1e21_V_per_m2": 2.78, "asymmetry": 0.02, "isotope": "2H", "quadrupole_coupling_size_MHz": 0.192, "highest_NQR_line_MHz": 0.145}, "H10": {"Vzz_1e21_V_per_m2": 2.65, "asymmetry": 0.03, "isotope": "2H", "quadrupole_coupling_size_MHz": 0.183, "highest_NQR_line_MHz": 0.139}, "H11": {"Vzz_1e21_V_per_m2": 2.74, "asymmetry": 0.04, "isotope": "2H", "quadrupole_coupling_size_MHz": 0.189, "highest_NQR_line_MHz": 0.144}, "H12": {"Vzz_1e21_V_per_m2": 3.49, "asymmetry": 0.17, "isotope": "2H", "quadrupole_coupling_size_MHz": 0.241, "highest_NQR_line_MHz": 0.191}, "H13": {"Vzz_1e21_V_per_m2": 2.46, "asymmetry": 0.06, "isotope": "2H", "quadrupole_coupling_size_MHz": 0.17, "highest_NQR_line_MHz": 0.13}, "H14": {"Vzz_1e21_V_per_m2": 2.7, "asymmetry": 0.02, "isotope": "2H", "quadrupole_coupling_size_MHz": 0.187, "highest_NQR_line_MHz": 0.141}, "H15": {"Vzz_1e21_V_per_m2": 2.76, "asymmetry": 0.03, "isotope": "2H", "quadrupole_coupling_size_MHz": 0.19, "highest_NQR_line_MHz": 0.144}, "H16": {"Vzz_1e21_V_per_m2": 2.97, "asymmetry": 0.06, "isotope": "2H", "quadrupole_coupling_size_MHz": 0.205, "highest_NQR_line_MHz": 0.157}, "O1": {"Vzz_1e21_V_per_m2": -11.4, "asymmetry": 0.78, "isotope": "17O", "quadrupole_coupling_size_MHz": 7.04, "highest_NQR_line_MHz": 1.93}, "O2": {"Vzz_1e21_V_per_m2": 11.6, "asymmetry": 0.1, "isotope": "17O", "quadrupole_coupling_size_MHz": 7.19, "highest_NQR_line_MHz": 2.15}, "O3": {"Vzz_1e21_V_per_m2": 11.4, "asymmetry": 0.18, "isotope": "17O", "quadrupole_coupling_size_MHz": 7.05, "highest_NQR_line_MHz": 2.1}, "O4": {"Vzz_1e21_V_per_m2": -11.1, "asymmetry": 0.73, "isotope": "17O", "quadrupole_coupling_size_MHz": 6.85, "highest_NQR_line_MHz": 1.89}, "O5": {"Vzz_1e21_V_per_m2": -13.3, "asymmetry": 0.33, "isotope": "17O", "quadrupole_coupling_size_MHz": 8.21, "highest_NQR_line_MHz": 2.41}, "O6": {"Vzz_1e21_V_per_m2": -14.9, "asymmetry": 0.11, "isotope": "17O", "quadrupole_coupling_size_MHz": 9.24, "highest_NQR_line_MHz": 2.77}, "N1": {"Vzz_1e21_V_per_m2": 5.71, "asymmetry": 0.21, "Vzz_axis": "towards a neighbouring N", "isotope": "14N", "quadrupole_coupling_size_MHz": 2.82, "highest_NQR_line_MHz": 2.26}, "N2": {"Vzz_1e21_V_per_m2": -12.1, "asymmetry": 0.94, "Vzz_axis": "at 64° to the line to its nearest atom, an H", "isotope": "14N", "quadrupole_coupling_size_MHz": 5.97, "highest_NQR_line_MHz": 5.88}}}, "structure": {"cell": {"a": 5.044, "b": 17.925, "c": 11.905, "beta": 93.26}, "sites": [["C", "4a", 0, 0.0713, 0], ["C", "4a", 0.0157, 0.2981, 0.253], ["C", "4a", 0.0085, 0.4028, 0.1197], ["C", "4a", 0.1434, 0.2609, 0.3593], ["C", "4a", 0.1776, 0.365, 0.2132], ["C", "4a", 0.2144, 0.3179, 0.4508], ["C", "4a", 0.2559, 0.4188, 0.309], ["C", "4a", 0.3971, 0.3772, 0.4074], ["C", "4a", 0.4532, 0.2974, 0.8984], ["H", "4a", 0.0752, 0.1498, 0.8775], ["H", "4a", 0.0336, 0.3449, 0.4769], ["H", "4a", 0.1342, 0.3739, 0.6611], ["H", "4a", 0.0762, 0.4439, 0.3399], ["H", "4a", 0.1619, 0.3161, 0.996], ["H", "4a", 0.2423, 0.0997, 0.3186], ["H", "4a", 0.2436, -0.008, 0.0366], ["H", "4a", 0.3229, 0.2322, 0.3352], ["H", "4a", 0.3062, 0.2899, 0.5245], ["H", "4a", 0.3573, 0.3435, 0.1767], ["H", "4a", 0.3163, 0.1825, 0.7702], ["H", "4a", 0.3121, 0.1418, 0.1446], ["H", "4a", 0.4052, 0.0336, 0.2453], ["H", "4a", 0.3804, 0.4633, 0.278], ["H", "4a", 0.4917, 0.2432, 0.6856], ["H", "4a", 0.5709, 0.0883, 0.3432], ["O", "4a", -0.0123, 0.3729, 0.0235], ["O", "4a", 0.1659, 0.0204, 0.9666], ["O", "4a", 0.2894, 0.2727, 0.9711], ["O", "4a", 0.3821, 0.0389, 0.6422], ["O", "4a", 0.4463, 0.3617, 0.8618], ["O", "4a", 0.4445, 0.4217, 0.5986], ["N", "4a", 0.419, 0.0861, 0.2821], ["N", "4a", 0.4709, 0.1436, 0.2011]], "relaxed_in": "r²SCAN+rVV10", "starting_structure": "a measured one from the Crystallography Open Database"}, "ground_state": {"method": "r²SCAN+rVV10", "program": "dft", "energy_above_hull_meV_per_atom": 141, "magnetic_order": "none"}, "notes_on_the_results": {"notes": ["By Löwdin's projections, N1's p orbital along the axis of Vzz holds 1.13 electrons, and the two across it 1.42 each on average; N2's p orbital along the axis of Vzz holds 1.78 electrons, and the two across it 1.16 each on average. These counts move charge from anions to cations, so they compare only between sites with like neighbours, and to about 0.03 electron. In our tests such counts followed large changes of a gradient, but not always those of about 10%.", "Where the asymmetry is near 1, Vzz's sign and axis say little.", "The remaining notes are on the crystal's structure and ground state.", "Its volume ends 6% smaller and its cell's a ends 7% shorter than in the measured structure from which it began. The calculation leaves out thermal and zero-point expansion."]}, "run_times": {"this_property": ["r²SCAN+rVV10 single point with electric field gradients (66 atoms, 96 k-points): 39 s on 16 vCPUs (AMD EPYC).", "r²SCAN+rVV10 single point (66 atoms, 96 k-points): 50 s on 16 vCPUs (AMD EPYC).", "Together these used 24 vCPU-minutes."]}}